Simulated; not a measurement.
{"formula": "Zr2FeRh", "space_group": "P4/mmm", "property": "plasma frequency and Fermi velocity", "method": {"name": "r²SCAN", "program": "The DFT code and BoltzTraP2 26.3.1", "known_error": "In our tests on 28 metals, its plasma frequencies missed the measured ones by 13% in the median and were mostly too high, most of all in the magnets Fe and FeSn, at 1.7 and 2.6 times the measured."}, "notes": ["BoltzTraP2 interpolated the bands from 2400 irreducible k-points. The sums over the Fermi surface are at 300 K, without spin–orbit coupling. The plasma frequency is Drude's, unscreened. All electrons are taken to have one mean free path λ, which isn't calculated. Correlations that make electrons heavier are left out.", "These are the figures of the magnetic order that is given, and can change much with that order.", "The remaining notes are on the crystal's structure and ground state.", "r²SCAN puts the magnetic metals Cr, Fe and Co too low in energy beside many of their compounds, so one that has been made can seem unstable, most of all where that element is among its competing phases.", "r²SCAN can give a metal moments that are too large, or that the real one lacks, and can choose the wrong order."], "values": {"plasma_frequency_eV": 4.42, "rms_fermi_velocity_1e5_m_per_s": 4.5, "resistivity_times_mean_free_path_1e-16_ohm_m2": 11.9, "lowest_plasma_frequency_eV": 4.13, "highest_plasma_frequency_eV": 4.95, "resistivity_times_mean_free_path_along_best_axis_1e-16_ohm_m2": 9.59, "resistivity_times_mean_free_path_along_worst_axis_1e-16_ohm_m2": 13.6}, "structure": {"cell": {"a": 4.569, "c": 3.278}, "sites": [["Zr", "2e", 0, 0.5, 0.5], ["Fe", "1a", 0, 0, 0], ["Rh", "1c", 0.5, 0.5, 0]], "relaxed_in": "r²SCAN", "starting_structure": "a calculated one from the Alexandria database"}, "ground_state": {"method": "r²SCAN", "program": "dft", "energy_above_hull_meV_per_atom": 69, "magnetic_order": "antiferromagnetic"}, "notes_on_the_results": {"notes": ["The plasma frequency is 4.13 eV in the ab plane and 4.95 along c, with a root mean square of 4.42. On their own k-mesh, these sums have 0.63 states per eV and atom at the Fermi level.", "The resistivity times λ is 13.6 × 10⁻¹⁶ Ω m² in the ab plane and 9.59 along c, with a harmonic mean of 11.9."]}, "run_times": {"this_property": ["r²SCAN single point with band energies, 13 runs (8 atoms, 648 k-points, spin-polarised): from 9 s (bands at 64 k-points) to 48 s (bands at 320 k-points) on 16 vCPUs, summing to 4.7 min.", "BoltzTraP2, band interpolation and Boltzmann transport, 5 runs (8 atoms, 14 bands): from 6 s (64 irreducible k-points) to 47 s (2,400 irreducible k-points) on 4 vCPUs (AMD EPYC), summing to 79 s.", "Together these used 81 vCPU-minutes."]}}